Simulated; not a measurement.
{"formula": "Ba3Fe2ScO9", "space_group": "P-3m1", "property": "relaxed structure and formation energy", "method": {"name": "r²SCAN+U (U = 2.5 eV on Fe)", "program": "dft", "known_error": "On oxides and halides with a U in our tests, it missed measured formation enthalpies by 0.03 eV per atom and volumes by 1% on average. Its competing phases and elements may have used any of our builds. Put on one zero, their energies agreed within 0.13 meV per atom in nine of ten, but about one magnetic run in fifty ended in another state."}, "notes": ["A learned potential took the relaxation's first steps, and DFT finished it. No distortion of lower symmetry was looked for, except any that an order of spins or orbitals brings, so the crystal may be unstable against one.", "The hull is built from a list of measured and predicted phases of these elements, in the same method. Most of those were relaxed by a learned potential and then loosely by DFT, which in a few left the potential's cell as it was.", "The energies of the metals with a U, and of O₂, F₂ and Cl₂, each have a shift that is fitted to measured formation enthalpies.", "The states at the Fermi level are averaged over about 0.1 eV.", "A label such as Ba1 counts that element's sites, in the structure's order.", "The formation energy is relative to bcc Ba, Fe's fitted energy, hcp Sc (ferromagnetic in r²SCAN, unlike the real metal; the moments lower that metal by about 40 meV per Sc atom) and O₂'s fitted energy.", "Our list of phases has no other structure of this formula, so none was compared.", "r²SCAN+U can choose the wrong magnetic order, or give one to a crystal that really has none."], "caution": "Some of these results are doubtful; see the notes after them.", "values": {"formation_energy_eV_per_atom": -2.514, "energy_above_hull_meV_per_atom": 37, "band_gap_eV": 0.0, "states_at_fermi_level_per_eV_per_atom": 0.25, "unenhanced_sommerfeld_coefficient_mJ_per_K2_per_mol_of_atoms": 0.59, "density_g_per_cm3": 6.14, "volume_Å3_per_atom": 12.85, "magnetic_order": "ferromagnetic", "kind_of_order_is_decided_in_this_method": true, "net_moment_μB_per_formula_unit": 7.05, "dimensions_of_bonding": 3, "is_polar": false, "nearest_neighbours_Å": {"Fe–O": 1.9, "Sc–O": 2.1, "Ba–O": 2.8}, "neighbours": {"Ba1": "12 O (6 at 2.81 and 6 at 2.83 Å) [BaO₁₂ cuboctahedron]", "Ba2": "12 O (3 at 2.80, 6 at 2.84 and 3 at 2.88 Å) [BaO₁₂ cuboctahedron]", "Fe": "6 O (3 at 1.90 and 3 at 2.01 Å) [FeO₆ octahedron]", "Sc": "6 O at 2.10 Å [ScO₆ octahedron]", "O1": "2 Fe at 2.01 Å (180° apart) and 4 Ba (2 at 2.80 and 2 at 2.83 Å)", "O2": "1 Fe at 1.90 Å, 1 Sc at 2.10 Å (Fe–O–Sc 179°) and 4 Ba (1 at 2.81, 2 at 2.84 and 1 at 2.88 Å)"}, "shortest_distances_of_other_pairs_Å": {"Ba–Fe": 3.44, "Ba–Sc": 3.46, "Ba–Ba": 3.98, "Fe–Sc": 4.0}, "lowest_mixture_of_other_formulas": [{"formula": "BaFeO3", "space_group": "R3m", "share_of_atoms": 0.667, "formation_energy_eV_per_atom": -2.208}, {"formula": "BaSc2O4", "space_group": "C2/c", "share_of_atoms": 0.233, "formation_energy_eV_per_atom": -3.687, "structure_is_from": "the Materials Project"}, {"formula": "BaO2", "space_group": "I4/mmm", "share_of_atoms": 0.1, "formation_energy_eV_per_atom": -2.186, "structure_is_from": "the Materials Project"}], "energy_above_that_mixture_meV_per_atom": 37}, "structure": {"cell": {"a": 5.668, "c": 6.929}, "sites": [["Ba", "1a", 0, 0, 0], ["Ba", "2d", "1/3", "2/3", 0.3281], ["Fe", "2d", "1/3", "2/3", 0.8315], ["Sc", "1b", 0, 0, 0.5], ["O", "3e", 0.5, 0, 0], ["O", "6i", 0.1738, 0.8262, 0.6769]], "relaxed_in": "r²SCAN+U (U = 2.5 eV on Fe)", "before_relaxation": {"source": "a calculated one from the Alexandria database", "space_group": "P-3m1", "cell": {"a": 5.778, "c": 7.061}, "sites": [["Ba", "1a", 0, 0, 0], ["Ba", "2d", "1/3", "2/3", 0.3303], ["Fe", "2d", "1/3", "2/3", 0.8328], ["Sc", "1b", 0, 0, 0.5], ["O", "3e", 0.5, 0, 0], ["O", "6i", 0.1719, 0.8281, 0.6743]]}}, "notes_on_the_results": {"notes": ["Through its 12 O, Ba1 shares faces with 6 Ba, 6 Fe and 2 Sc, and corners with 12 Ba. Through its 12 O, Ba2 shares faces with 6 Ba, 5 Fe and 3 Sc, and corners with 12 Ba. Through its 6 O, Fe shares faces with 8 Ba, and corners with 3 Fe (Fe–O–Fe 180°) and 3 Sc. Through its 6 O, Sc shares faces with 8 Ba, and corners with 6 Fe.", "Occupations of the d shells' natural orbitals, out of 1 for each spin, with U = 2.5 eV on Fe: Fe, majority 1.00 × 3, 0.84 × 2 and minority 0.32 × 2, 0.17 × 3.", "The electrons with a U may settle in several states, and this is the lowest that a search found in this cell.", "The crystal comes out as a metal with its U, which suits insulators: a U favours moments, and an order of charges or orbitals that would open a gap can be missed."]}, "run_times": {"relaxation_and_ground_state": ["The learned potential PET-OMat, first guess at the structure, which DFT may not use (15 atoms): 15 s on 4 vCPUs (AMD EPYC).", "r²SCAN+U single point, 17 runs (15 atoms): from 10 s (36 k-points, spin-polarised, light settings) to 37 s (4×4×4 k-mesh, spin-polarised) on 4 vCPUs (AMD EPYC), summing to 6.1 min.", "r²SCAN+U single point, 17 runs (spin-polarised): from 11 s (15 atoms, 5×5×5 k-mesh, light settings) to 90 s (60 atoms, 96 k-points, light settings) on 16 vCPUs (AMD EPYC), summing to 7.9 min.", "r²SCAN+U search for the lowest filling of the orbitals, 2 runs (15 atoms, 18 k-points, spin-polarised, light settings): 10 to 76 s each on 4 vCPUs (AMD EPYC).", "r²SCAN+U relaxation, 4 runs (spin-polarised): from 20 s (15 atoms, 243 k-points, 6 steps) to 91 s (60 atoms, 54 k-points, 7 steps) on 16 vCPUs (AMD EPYC), summing to 3.4 min.", "r²SCAN+U single point with band energies, 2 runs (15 atoms, 576 k-points, spin-polarised): 21 s (bands at 17 k-points) and 26 s (bands at 131 k-points) on 16 vCPUs (AMD EPYC).", "Together these used 3.7 vCPU-hours."]}}